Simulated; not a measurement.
{"formula": "NaSCN", "space_group": "Pnma", "property": "Seebeck coefficient against doping and temperature", "of": {"carriers": "holes"}, "method": {"name": "Boltzmann equation at a constant relaxation time, on HSE06's bands with spin–orbit coupling, as our own script fitted them to its levels and r²SCAN's", "program": "The DFT code and BoltzTraP2 26.3.1", "known_error": "In our only tests with gaps over 1 eV in r²SCAN, on three oxides and TiCoSb, whose gaps reach 2.2 eV, it fell short of all 14 measured coefficients, typically by a third. Our checks add no k-points between the lines that a note describes, so a value can occasionally be off by several times what they show, above all where many bands cross near an edge, as in a supercell."}, "notes": ["Each mass is that of one parabolic band with as many holes and the same conductivity or Seebeck coefficient.", "The values without an axis are for grains of all orientations side by side.", "While one sign of carrier conducts, the coefficient depends on how the relaxation time changes with energy, and not on its length. The second set of values has scattering in proportion to the density of states, which in doped crystals missed measurements by more, nearly always falling short, and sometimes had the wrong sign.", "Doping only moves the Fermi level in the static crystal's bands, which is crude at 10²¹ per cm³. Phonon drag and polarons are left out, and whether the crystal can be so doped or so heated isn't calculated.", "The remaining notes are on the crystal's structure and ground state.", "The gap in r²SCAN is typically 20 to 30% too narrow, by our tests."], "caution": "Some of these results are doubtful; see the notes after them.", "structure": {"cell": {"a": 13.343, "b": 4.019, "c": 5.614}, "sites": [["Na", "4c", 0.1047, 0.25, 0.0597], ["C", "4c", 0.3844, 0.25, 0.1244], ["N", "4c", 0.4338, 0.25, 0.2985], ["S", "4c", 0.3145, 0.25, 0.8867]], "relaxed_in": "r²SCAN", "starting_structure": "a measured one from the Crystallography Open Database"}, "values": {"net_doping_per_cm3": [1e+18, 1e+19, 1e+20, 1e+21], "seebeck_coefficient_microvolt_per_K": {"300 K": [649, 451, 255, 79], "600 K": [719, 520, 322, 132], "900 K": [763, 565, 367, 176]}, "seebeck_coefficient_with_scattering_by_density_of_states_microvolt_per_K": {"300 K": [619, 421, 227, 61], "600 K": [690, 492, 295, 106], "900 K": [727, 529, 331, 136]}, "seebeck_coefficient_by_axis_microvolt_per_K": {"a": {"300 K": [628, 429, 233, null], "600 K": [701, 503, 306, 126], "900 K": [773, 575, 379, 204]}, "b": {"300 K": [650, 452, 256, 83], "600 K": [722, 523, 326, 135], "900 K": [762, 564, 366, 172]}, "c": {"300 K": [655, 456, 257, 52], "600 K": [701, 502, 303, 106], "900 K": [768, 569, 372, 198]}}, "conductivity_over_relaxation_time_1e18_per_ohm_m_s": {"300 K": [0.015, 0.15, 1.5, 14], "600 K": [0.013, 0.13, 1.3, 12], "900 K": [0.012, 0.12, 1.2, 11]}, "conductivity_over_relaxation_time_by_axis_1e18_per_ohm_m_s": {"a": {"300 K": [0.0028, 0.027, 0.26, null], "600 K": [0.0021, 0.021, 0.2, 1.6], "900 K": [0.0018, 0.018, 0.17, 1.6]}, "b": {"300 K": [0.037, 0.37, 3.7, 34], "600 K": [0.034, 0.34, 3.4, 31], "900 K": [0.03, 0.3, 3.0, 27]}, "c": {"300 K": [0.0048, 0.049, 0.49, 4.3], "600 K": [0.0041, 0.041, 0.4, 3.2], "900 K": [0.0034, 0.034, 0.33, 2.9]}}, "fermi_level_below_the_valence_band_top_eV": {"300 K": [-0.14, -0.08, -0.01, 0.1], "600 K": [-0.32, -0.2, -0.08, 0.08], "900 K": [-0.53, -0.35, -0.17, 0.04]}, "conductivity_mass_in_electron_masses": {"300 K": [1.9, 1.9, 1.9, 2.1], "600 K": [2.1, 2.1, 2.1, 2.3], "900 K": [2.4, 2.4, 2.4, 2.7]}, "seebeck_mass_in_electron_masses": {"300 K": [3.3, 3.3, 3.3, 2.7], "600 K": [2.9, 2.9, 2.8, 2.6], "900 K": [2.7, 2.7, 2.7, 2.6]}, "highest_power_factor_over_relaxation_time_1e10_W_per_m_K2_s": {"300 K": 12, "600 K": 22, "900 K": 33}, "doping_at_that_power_factor_per_cm3": {"300 K": 3e+20, "600 K": 6e+20, "900 K": 1e+21}, "seebeck_coefficient_at_that_power_factor_microvolt_per_K": {"300 K": 161, "600 K": 171, "900 K": 176}, "gap_of_these_bands_eV": 5.34}, "ground_state": {"method": "r²SCAN", "program": "dft", "energy_above_hull_meV_per_atom": 60, "magnetic_order": "none"}, "notes_on_the_results": {"notes": ["The bands are r²SCAN's, corrected by a fit to HSE06's own levels at 38 k-points. Near the edges the fit misses a point that is left out of it by about 5 meV, on average.", "The bands have a gap of 5.34 eV, against a gap of 4.58 eV in r²SCAN with spin–orbit coupling.", "The sums count the calculated bands' states within 1.2 eV of the band edges, with BoltzTraP2's limit on the Fermi function's argument (fd._FD_XMAX) set to 60. For the second set, our script finds the mean squared velocity at each energy in bins of 0.005 meV, on up to eight randomly shifted k-meshes.", "BoltzTraP2 interpolated the bands from 810 k-points that symmetry leaves distinct, and misses further points near the edges by about 2 meV. The crystal's lattice planes lie up to 13.3 Å apart, so each k-point near a band edge was put on a line of 16 across the zone, at right angles to those planes. As a check, the sums were repeated with lines of half as many, and with a Fourier series that is smoother from one line to the next, each time with other random shifts. That changes the given tables of Seebeck coefficients and conductivities by 5% or less, with a coefficient's size taken as at least 86 μV/K and at most 500. Any that it changes by over 5%, or doesn't give, is null, as is an axis's coefficient wherever its conductivity is. So is any mass or power factor that rests on one, or itself changes by over 10%, or whose best doping isn't settled.", "The highest power factor is sought among the dopings of 10¹⁷ to 10²¹ per cm³ that give the coefficient the carriers' own sign, and leave the Fermi level within 0.5 eV of the gap. At 900 K it is still rising at one of those limits.", "The remaining notes are on the crystal's structure and ground state.", "Learned potentials relaxed some other structures of this formula and put them higher, and DFT didn't calculate them, so one may still be lower."]}, "run_times": {"this_property": ["r²SCAN+SOC single point with band energies, 7 runs (16 atoms, 32 k-points): from 8 s (bands at 5 k-points) to 31 s (bands at 20 k-points) on 16 vCPUs (Intel Xeon), summing to 2.5 min.", "Gaussian-process model of a hybrid's correction to the bands, 3 runs: 2 s each on 4 vCPUs (Intel Xeon), summing to 6 s.", "HSE06+SOC single point with band energies, 2 runs (16 atoms, 18 k-points, light settings): 90 s (bands at 12 k-points) and 3.5 min (bands at 18 k-points) on 16 vCPUs (Intel Xeon).", "r²SCAN+SOC single point with band energies, 5 runs (16 atoms, 32 k-points): from 28 s to 1.8 min (both of those: bands at 118 k-points) on 16 vCPUs, summing to 5.3 min.", "BoltzTraP2, band interpolation and Boltzmann transport, 3 runs (16 atoms, 16 bands): from 46 s (437 irreducible k-points) to 77 s (810 irreducible k-points) on 4 vCPUs (AMD EPYC), summing to 3.3 min.", "Together these used 3.6 vCPU-hours."]}}